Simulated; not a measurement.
{"fragment": "HCHO", "formula": "CH2O", "covered_by": "Cl*, 6 in the cell, or 5.9 a nm²", "face": "Ru(0001)", "about": "Part of a network of reactions for the thermal atomic layer deposition of Ru on itself. The slab was cut from the crystal at rev-vdW-DF2's lattice (a = 2.711, c = 4.276 Å), and is 6.4 Å thick, with its lowest 50% of atoms held. In rev-vdW-DF2's tests of this slab with Cl, CO and an adatom, a finer k-mesh than the energies' moved an energy of adsorption by up to 0.01 eV (0.5%), a wider cell (where the site was the same) by 0.01 eV (0.6%), and more held layers by 0.07 eV (3.3%), where the percentages are of those energies' mean size.", "method": "Plane-wave PAW DFT in our DFT code. rev-vdW-DF2 made the structures and vibrations, from starts that learned potentials proposed, and r²SCAN+rVV10, optB88-vdW and RPBE are single points on those structures. optB88-vdW is close kin to rev-vdW-DF2, so their agreement shows little. RPBE has no dispersion, so it binds large fragments too weakly, to the slab and to each other. A star marks what is adsorbed. Energies are electronic, with no zero-point energy unless they say so. PET-MAD ran with D3 dispersion. The slab is Ru64, with its lowest 32 atoms held, in a cell of 1.02 nm² by 22.5 Å, with a dipole correction. Its k-mesh is 2×2 shifted for structures and 3×3 shifted for energies, which are extrapolated from a Gaussian smearing of 0.2 eV. Each energy had a search for lower electronic states. rev-vdW-DF2's also tested for a magnet, and the other methods have spin only where it found one. In a bond or a structure the slab's atoms are marked (s) and the layer's (l), and z is from the slab's highest atom under the layer alone. Atoms count as bonded within 1.22 times the sum of their covalent radii plus 0.1 Å, and hollows of different stacking aren't told apart. Wavenumbers are with the slab held still, so by the reduced mass the stretch of a bond to one of its atoms is too low, by up to about half where that atom is much the lighter. The layer is held still too, so the stretch of a heavy atom's bond to one of its light atoms can be several times too low. The layer's copies are spectators, and whatever the equation names is added to them. Every structure has that same count, which stay whole on the slab but are arranged anew, and its energy is taken against the layer alone, as its own search arranged it, which needn't be the lowest way. What is added can squeeze the spectators into the rest of a small cell, which can cost more than on a wide face at this coverage. Only a metal atom that is added, bare or in a complex, may bond to spectators, and not if one of its ligands is their like. Any other bond to one counts as another species, and so as another step. Whether such a layer would form, or last at a process's temperature, isn't tested here.", "the_layer_alone_in_rev-vdW-DF2": {"copies_by_their_bonds": {"Cl to 3 Ru": 4, "Cl to 2 Ru": 2}}, "known_errors": ["Against 9 binding energies of H, O and small molecules on Ru, Rh and Ir, derived from measurements, the mean absolute error was 0.33 eV (29% of the mean size) in rev-vdW-DF2, 0.49 (43%) in r²SCAN+rVV10, 0.33 (29%) in optB88-vdW and 0.29 (25%) in RPBE. In rev-vdW-DF2, all of them were too strong. RPBE's error is mostly that of NH₃ and two alkanes, which it binds too weakly or not at all. In rev-vdW-DF2, 7 differences between them of over 0.2 eV (0.61 on average) were 25% off, and 100% had the right sign. So rev-vdW-DF2 missed our pass mark (0.2 eV and 25%, with differences under 50% off and 85% right in sign). Trends between faces are barely tested. No measured case had a halogen, a precursor or a large ligand, or was on Mo or a compound.", "That check is of clean faces. Among spectators only two values were checked, water's binding among O on Ru and CO's barrier to burning among O on Rh (with 0.44 of a layer, against the measured 0.5), and the mean absolute error was 0.18 eV (20% of the mean size) in rev-vdW-DF2, 0.33 (37%) in r²SCAN+rVV10, 0.18 (21%) in optB88-vdW and 0.27 (30%) in RPBE. These are too few for a pass.", "A lower arrangement may exist. A fragment that is no step's reactant has seldom had such a start.", "Of 161 random states and tops on covered faces, a search twice as long from another seed found one lower by over 0.1 eV for 29 (18%), by 1.12 eV at most, and only a higher one for 25. It found one for 1 of the 2 that had none.", "In 14 random cases with no spin in the narrower cells, VASP's r²SCAN+rVV10 gave the saddles' heights over their two ends within 0.008 eV of this program's on average (1.0% of their mean size), and 0.04 eV at worst."], "search": "The learned potential PET-MAD relaxed 72 starts, and then 32 changes to the lowest. Another learned potential relaxed the lowest again. DFT relaxed 5 of the proposed structures.", "reaction": "HCHO(g) → HCHO*", "its_energy_eV": {"covered": {"rev-vdW-DF2": -0.86, "r²SCAN+rVV10": -0.99, "optB88-vdW": -0.91, "RPBE": 0.03, "range": "1.02 eV, 146% of their mean size (0.13 eV without RPBE)", "signs": "too near zero to tell"}, "clean": {"rev-vdW-DF2": -1.39, "r²SCAN+rVV10": -1.61, "optB88-vdW": -1.36, "RPBE": -0.59}}, "rise_from_the_clean_face_eV": {"rev-vdW-DF2": 0.53, "r²SCAN+rVV10": 0.61, "optB88-vdW": 0.45, "RPBE": 0.62, "range": "0.17 eV, 31% of their mean size (0.16 eV without RPBE)", "signs": "agree"}, "in_rev-vdW-DF2": {"bonded": "C to 1 Ru; O to 2 Ru", "bonded_on_the_clean_face": "C to 1 Ru; O to 2 Ru", "bonds_to_the_slab_Å": {"C1–Ru(s)": [2.13], "O4–Ru(s)": [2.1, 2.16]}, "own_bonds_Å": {"C1–H2": 1.1, "C1–H3": 1.1, "C1–O4": 1.41}, "bader_charge_e": -0.55, "bader_charges_e": {"C1": 0.3, "H2": 0.04, "H3": 0.04, "O4": -0.94}, "work_function_eV": {"the_layer_alone": 5.26, "with_it": 5.34}, "wavenumbers_cm-1": "193 202 306 389 469 624 885 1085 1130 1402 2905 2985", "to_the_nearest_spectators_Å": ["H2–Cl(l) 2.94", "H3–Cl(l) 3.06", "O4–Cl(l) 3.11"], "structure_Å": "C1 0.00 0.00 1.99; H2 0.90 0.32 2.55; H3 -0.93 0.27 2.50; O4 0.04 -1.38 1.70; Ru(s) 0.14 0.77 0.00; Ru(s) -1.17 -1.61 0.00; Ru(s) 1.52 -1.58 0.15; Cl(l) 2.91 2.36 1.92; Cl(l) -3.92 0.77 2.05; Cl(l) 3.12 -1.60 2.09"}, "run_times": ["a search for a fragment's layers with the learned potential PET-MAD (77 atoms): 969 s on 16 vCPUs (AMD EPYC).", "anneals by molecular dynamics, and relaxations with a learned potential, and not DFT (70 atoms): 92 s on one shared H100.", "relaxations with a learned potential, and not DFT, 2 runs (70 to 74 atoms): 1 to 2 s each on one shared H100.", "rev-vdW-DF2 relaxation of a slab in our DFT code, 9 runs (70 to 74 atoms): 33 to 198 s each on 16 vCPUs (AMD EPYC, Intel Xeon).", "rev-vdW-DF2 single point on a slab in our DFT code, with a search for lower electronic states, 4 runs (70 to 74 atoms): 41 to 522 s each on 16 vCPUs (AMD EPYC, Intel Xeon).", "a search for a fragment's poses with the learned potential PET-MAD (68 atoms): 86 s on 16 vCPUs (AMD EPYC).", "a search for a fragment's poses among spectators with the learned potential PET-MAD (74 atoms): 245 s on 16 vCPUs (AMD EPYC).", "r²SCAN+rVV10 single point on a slab in our DFT code, with a search for lower electronic states, 2 runs (70 to 74 atoms): 159 to 388 s each on 16 vCPUs (Intel Xeon).", "optB88-vdW single point on a slab in our DFT code, with a search for lower electronic states, 2 runs (70 to 74 atoms): 43 to 58 s each on 16 vCPUs (AMD EPYC).", "RPBE single point on a slab in our DFT code, with a search for lower electronic states, 2 runs (70 to 74 atoms): 26 to 77 s each on 16 vCPUs (AMD EPYC, Intel Xeon).", "rev-vdW-DF2 force constants of an adsorbate by finite differences in our DFT code (74 atoms): 1,151 s on 16 vCPUs (Intel Xeon)."]}